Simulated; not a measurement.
{"formula": "Pd8InGe2", "space_group": "Immm", "property": "relaxed structure and formation energy", "method": {"name": "r²SCAN", "program": "dft", "known_error": "On alloys and other crystals with few anions or none in our tests, it missed measured formation enthalpies by 0.05 eV per atom and volumes by 1.5% on average. Its competing phases and elements may have used any of our builds. Put on one zero, their energies agreed within 0.13 meV per atom in nine of ten, but about one magnetic run in fifty ended in another state."}, "notes": ["A learned potential took the relaxation's first steps, and DFT finished it. No distortion of lower symmetry was looked for, except any that an order of spins or orbitals brings, so the crystal may be unstable against one.", "The hull is built from a list of measured and predicted phases of these elements, in the same method. Most of those were relaxed by a learned potential and then loosely by DFT, which in a few left the potential's cell as it was.", "In our tests the cohesive energies of 22 transition metals missed by 0.4 eV per atom on average, and a compound carries its elements' errors in proportion.", "The states at the Fermi level are averaged over about 0.1 eV.", "A label such as Pd1 counts that element's sites, in the structure's order.", "The formation energy is relative to fcc Pd (ferromagnetic in r²SCAN, unlike the real metal; the moments lower that metal by about 10 meV per Pd atom), tetragonal In and diamond Ge.", "Our list of phases has no other structure of this formula, so none was compared."], "structure": {"cell": {"a": 3.999, "b": 7.031, "c": 12.185}, "sites": [["Pd", "4g", 0, 0.3034, 0], ["Pd", "4i", 0, 0, 0.1494], ["Pd", "8l", 0, 0.2204, 0.3343], ["In", "2b", 0, 0.5, 0.5], ["Ge", "4j", 0.5, 0, 0.3196]], "relaxed_in": "r²SCAN", "before_relaxation": {"source": "a calculated one from the Alexandria database", "space_group": "Immm", "cell": {"a": 4.023, "b": 7.1, "c": 12.34}, "sites": [["Pd", "4g", 0, 0.3029, 0], ["Pd", "4i", 0, 0, 0.15], ["Pd", "8l", 0, 0.2206, 0.3343], ["In", "2b", 0, 0.5, 0.5], ["Ge", "4j", 0.5, 0, 0.3203]]}}, "values": {"formation_energy_eV_per_atom": -0.46, "energy_above_hull_meV_per_atom": 33, "cohesive_energy_eV_per_atom": 4.37, "band_gap_eV": 0.0, "states_at_fermi_level_per_eV_per_atom": 0.31, "unenhanced_sommerfeld_coefficient_mJ_per_K2_per_mol_of_atoms": 0.72, "density_g_per_cm3": 10.77, "volume_Å3_per_atom": 15.57, "magnetic_order": "none", "dimensions_of_bonding": 3, "is_polar": false, "nearest_neighbours_Å": {"Pd–Ge": 2.54, "Pd–In": 2.7}, "neighbours": {"Pd1": "2 Ge at 2.60 Å, 7 Pd (1 at 2.76, 2 at 2.80 and 4 at 2.85 Å) and 2 In at 2.92 Å", "Pd2": "2 In at 2.70 Å, 8 Pd (2 at 2.73, 2 at 2.80 and 4 at 2.81 Å) and 2 Ge at 2.88 Å [cuboctahedron]", "Pd3": "3 Ge (2 at 2.54 and 1 at 2.72 Å), 8 Pd at 2.73 to 3.10 Å and 1 In at 2.82 Å", "In": "12 Pd (4 at 2.70, 4 at 2.82 and 4 at 2.92 Å) [cuboctahedron]", "Ge": "10 Pd at 2.54 to 2.88 Å"}, "shortest_distances_of_other_pairs_Å": {"In–Ge": 3.89, "In–In": 4.0, "Ge–Ge": 4.0}, "lowest_mixture_of_other_formulas": [{"formula": "Pd5InGe", "space_group": "P4/mmm", "share_of_atoms": 0.636, "formation_energy_eV_per_atom": -0.524, "structure_is_from": "Alexandria"}, {"formula": "Pd3Ge", "space_group": "Pnma", "share_of_atoms": 0.364, "formation_energy_eV_per_atom": -0.439, "structure_is_by_analogy": true}], "energy_above_that_mixture_meV_per_atom": 33}, "notes_on_the_results": {"notes": ["The relaxed crystal is itself among the listed phases, one from Alexandria.", "No lower state came from starting with parallel spins."]}, "run_times": {"relaxation_and_ground_state": ["The learned potential PET-MAD, first guess at the structure, which DFT may not use (11 atoms): 16 s on 4 vCPUs (AMD EPYC).", "r²SCAN single point, 5 runs (11 atoms): from 11 s (192 k-points, light settings) to 26 s (540 k-points) on 4 vCPUs (AMD EPYC), summing to 94 s.", "r²SCAN relaxation (11 atoms, 240 k-points, 5 steps): 12 s on 16 vCPUs (AMD EPYC).", "r²SCAN single point with band energies (11 atoms, 300 k-points, bands at 233 k-points): 18 s on 16 vCPUs (AMD EPYC).", "Together these used 15 vCPU-minutes."]}}